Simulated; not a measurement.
{"formula": "LiZnSb", "space_group": "F-43m", "property": "phonon spectrum", "method": {"name": "harmonic phonons by finite displacements in r²SCAN", "program": "The DFT code for the forces and phonopy 4.13 for the interpolation, with our own scripts for the force constants and sums", "known_error": "In our tests of r²SCAN on insulators without moments, the highest optical frequency at Γ, without any longitudinal shift, was typically 1.3% from the measured one (91 crystals) and the entropy at 298 K 1.2% (62), with nine in ten within about 6 and 4%, but one soft polar mode was 30% too low."}, "notes": ["The force constants are from frozen waves at 8 distinct wavevectors, on a superlattice that is at least 17 Å across.", "The LO–TO splitting is from Born charges and ε∞ found by perturbation theory with r²SCAN.", "The optical frequencies at Γ are without the shift of the longitudinal modes.", "The sums over the modes are given whether or not the crystal survives to each temperature, and leave out anharmonicity and thermal expansion.", "An instability between the calculated wavevectors could be missed, as could a weak one to a uniform strain.", "The Debye temperature is that of a Debye spectrum with the same mean frequency, and can lie far from the usual one, which rests on the sound waves.", "The dispersion's lines are in the reciprocal axes of the conventional cell, and run from Γ up to the wave that doubles the primitive cell. A point with * is interpolated, which is least sure for the lowest branches, and can make a real mode imaginary. At ζ = 0 the longitudinal modes have their shift for that direction.", "The values leave out spin–orbit coupling.", "The remaining notes are on the crystal's structure and ground state.", "The gap in r²SCAN is typically 20 to 30% too narrow, by our tests.", "With spin–orbit coupling a gap in r²SCAN is usually too narrow, so it needn't be nearer the real one than the gap without."], "caution": "The crystal's structure or ground state is in some doubt; see the notes after the results.", "values": {"has_imaginary_modes": false, "highest_frequency_cm-1": 330, "optical_frequencies_at_gamma_cm-1": [151, 151, 151, 291, 291, 291], "highest_longitudinal_frequency_at_gamma_cm-1": 314, "frequencies_at_zone_boundary_cm-1": {"L": [42, 42, 118, 145, 145, 150, 293, 293, 330], "X": [59, 59, 129, 129, 140, 140, 297, 297, 328]}, "dispersion_cm-1": {"(ζ, 0, 0)": {"ζ = 0": [0, 0, 0, 151, 151, 169, 291, 291, 314], "ζ = 1/4*": [33, 33, 52, 147, 147, 168, 292, 292, 316], "ζ = 1/2": [52, 52, 94, 139, 139, 162, 292, 292, 319], "ζ = 3/4*": [58, 58, 122, 133, 133, 152, 295, 295, 325], "ζ = 1": [59, 59, 129, 129, 140, 140, 297, 297, 328]}, "(ζ, ζ, 0)": {"ζ = 0": [0, 0, 0, 151, 151, 169, 291, 291, 314], "ζ = 1/4*": [36, 47, 71, 146, 148, 161, 291, 295, 316], "ζ = 1/2": [58, 77, 103, 138, 138, 151, 292, 300, 311], "ζ = 3/4*": [61, 87, 109, 132, 134, 152, 296, 297, 315], "ζ = 1": [59, 59, 129, 129, 140, 140, 297, 297, 328]}, "(ζ, ζ, ζ)": {"ζ = 0": [0, 0, 0, 151, 151, 169, 291, 291, 314], "ζ = 1/8*": [24, 24, 51, 149, 149, 166, 291, 291, 316], "ζ = 1/4": [39, 39, 91, 147, 147, 156, 291, 291, 322], "ζ = 3/8*": [42, 42, 112, 145, 145, 149, 292, 292, 328], "ζ = 1/2": [42, 42, 118, 145, 145, 150, 293, 293, 330]}}, "density_of_states": {"bin_width_cm-1": 20, "percent_of_modes": [0, 1, 9, 10, 4, 8, 14, 19, 1, 0, 0, 0, 0, 0, 21, 10, 2]}, "mean_frequency_cm-1": 174, "mean_frequency_by_element_cm-1": {"Li": 290, "Zn": 119, "Sb": 112}, "debye_temperature_of_the_mean_frequency_K": 333, "widest_gap_cm-1": 122, "branch_groups": [{"branches": 6, "range_cm-1": [0, 169], "kinetic_energy_percent": {"Zn": 49, "Sb": 47}}, {"branches": 3, "range_cm-1": [291, 330], "kinetic_energy_percent": {"Li": 94}}], "zero_point_energy_meV_per_atom": 32.3, "vibrational_free_energy_meV_per_atom": {"50 K": 32, "100 K": 27, "200 K": 7, "298 K": -24, "600 K": -162, "1000 K": -403}, "vibrational_entropy_J_per_K_mol_atoms": {"50 K": 4.6, "100 K": 12.7, "200 K": 25.7, "298 K": 34.6, "600 K": 51.4, "1000 K": 64.0}, "isochoric_heat_capacity_J_per_K_mol_atoms": {"50 K": 8.1, "100 K": 15.5, "200 K": 21.4, "298 K": 23.2, "600 K": 24.5, "1000 K": 24.8}, "isochoric_specific_heat_at_298_K_J_per_g_K": 0.358, "mean_on_site_force_constant_N_per_m": {"Li": 35, "Zn": 61, "Sb": 115}, "rms_displacement_along_one_axis_at_298_K_Å": {"Li": 0.149, "Zn": 0.117, "Sb": 0.101}, "rms_displacement_along_one_axis_at_0_K_Å": {"Li": 0.096, "Zn": 0.051, "Sb": 0.04}}, "structure": {"cell": {"a": 6.344}, "sites": [["Li", "4a", 0, 0, 0], ["Zn", "4b", 0.5, 0.5, 0.5], ["Sb", "4c", 0.25, 0.25, 0.25]], "relaxed_in": "r²SCAN", "starting_structure": "a calculated one from the Materials Cloud three-dimensional crystals database, as copied in the data set Massive Atomic Diversity"}, "ground_state": {"method": "r²SCAN", "program": "dft", "energy_above_hull_meV_per_atom": 10, "magnetic_order": "none"}, "notes_on_the_results": {"notes": ["The zone's boundary is listed only where a wave doubles the cell. The softest mode there has 62% of its kinetic energy on Sb and 34% on Zn, and moves the atoms mostly across the wavevector.", "The remaining notes are on the crystal's structure and ground state.", "The crystal lies 10 meV per atom above another structure of this formula, one from Alexandria in space group F-43m too but with its atoms arranged differently.", "Another structure of this formula, one from the Materials Project in space group P6_3mc, lies 6 meV per atom below the crystal."]}, "run_times": {"this_property": ["r²SCAN single point, 8 runs: from 5 s (3 atoms, 8×8×8 k-mesh) to 46 s (6 atoms, 256 k-points) on 4 vCPUs (AMD EPYC), summing to 2.9 min.", "r²SCAN single point, 16 runs (12 atoms, 128 k-points): 10 to 24 s each on 16 vCPUs (AMD EPYC), summing to 4.2 min.", "r²SCAN DFPT permittivity and Born charges with their ground state (3 atoms, 7×7×7 k-mesh, 10×10×10 k-mesh for the density and further k-points of its own for the field's response): 22 s on 4 vCPUs (AMD EPYC).", "phonopy, phonon spectrum and thermal properties from given force constants (3 atoms): 2 s on 4 vCPUs (AMD EPYC).", "phonopy, phonon density of states from given force constants (3 atoms): 2 s on 4 vCPUs (AMD EPYC).", "phonopy, phonon dispersion from given force constants (3 atoms): 2 s on 4 vCPUs (AMD EPYC).", "Together these used 80 vCPU-minutes."]}}